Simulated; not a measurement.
{"formula": "Mg2Mo3O8", "space_group": "P6_3mc", "property": "lattice thermal conductivity", "of": {"temperature_K": 300}, "method": {"name": "the phonons' Boltzmann equation with three-phonon, four-phonon and isotope scattering, and wave-like tunnelling between branches, on forces from r²SCAN+U", "program": "The DFT code, phono3py 4.13 and FourPhonon 1.3, with our own scripts for the force constants", "known_error": "In our test of r²SCAN near 300 K on 44 crystals that are bonded in three dimensions, it lay typically 13% above single crystals' measured values and 50% above polycrystals', and one in ten was off by a factor of 2."}, "notes": ["The crystal is taken as perfectly ordered, and any mixing of its elements on one kind of site, as in a solid solution, would usually lower the conductivity, and greatly if their masses differ widely.", "The conductivity is a mean over directions, for the perfect lattice as it is at 0 K, whether or not that survives to this temperature.", "The force constants were fitted to the forces in 54 randomly displaced supercells, with Born charges found by perturbation theory with r²SCAN+U.", "The strongest bonds set the cubic forces' share, which says little of a loosely held atom.", "The carriers' medians are weighted by the heat that each mode carries, and that of the free path needn't be the product of the other two. These medians follow whichever modes still carry the heat, so more scattering can raise them.", "Branches are counted from the lowest at each wavevector.", "The phonons' mesh has 245 wavevectors, and a listed mode's share of the heat is that of all its equivalent wavevectors together. The modes nearest Γ also stand for the longer waves that the mesh misses, so their shares, and those of the lowest frequencies, depend on the mesh.", "Tunnelling between branches is in the conductivity, and is left out of the shares of the heat and of the medians. Tunnelling isn't calculated again for any figure in grains, with one isotope or without four-phonon scattering.", "The grains' walls are taken to scatter every phonon.", "Wavevectors q are in the reciprocal axes of the conventional cell.", "The remaining notes are on the crystal's structure and ground state.", "In our tests on oxides, the gap in r²SCAN with a U missed measured ones by 0.5 eV on average, and was about as often too wide as too narrow.", "A U works against bonds between atoms of Mo or W, and favours moments in their place: in our tests with r²SCAN, it removed the pairs of MoO₂'s measured structure, and took the real La₂Mo₂O₇ from 9 to 67 meV per atom above the hull. This crystal has such bonds, so its energy above the hull is probably too high."], "structure": {"cell": {"a": 5.764, "c": 9.91}, "sites": [["Mg", "2b", "1/3", "2/3", 0], ["Mg", "2b", "1/3", "2/3", 0.4347], ["Mo", "6c", 0.1456, 0.8544, 0.6964], ["O", "2a", 0, 0, 0.0532], ["O", "2b", "1/3", "2/3", 0.8021], ["O", "6c", 0.1677, 0.8323, 0.3128], ["O", "6c", 0.4873, 0.5127, 0.5801]], "relaxed_in": "r²SCAN+U (U = 2.7 eV on Mo)", "starting_structure": "a measured one from the Crystallography Open Database"}, "values": {"conductivity_W_per_m_K": 19, "conductivity_by_axis_W_per_m_K": {"a": 23, "b": 23, "c": 12}, "isotopically_pure_conductivity_W_per_m_K": 20, "conductivity_in_100_nm_grains_W_per_m_K": 9.7, "lattice_thermal_diffusivity_mm2_per_s": 7.1, "isochoric_heat_capacity_MJ_per_m3_K": 2.7, "heat_carriers": {"median_free_path_nm": 78, "median_speed_km_per_s": 4.1, "median_lifetime_ps": 20, "percent_of_heat_capacity_that_carries_half_the_heat": 0.93}, "frequency_below_which_heat_is_carried_cm-1": {"50%": 84, "90%": 156}, "percent_of_heat_by_frequency_cm-1": {"0 to 60": 24, "60 to 80": 22, "80 to 100": 18, "100 to 120": 11, "120 to 140": 9, "140 to 160": 8, "160 to 180": 1, "180 to 200": 2, "over 200": 5}, "percent_of_heat_by_branch": {"1": 21, "2": 27, "3": 24, "4": 7, "5": 10, "6": 3, "7 to 78": 8}, "modes_that_carry_the_most_heat": [{"branch": 3, "at": "q = (1/7, 0, 0)", "equivalent_wavevectors": 6, "frequency_cm-1": 77, "speed_km_per_s": 7.8, "lifetime_ps": 42, "percent_of_heat": 9.7}, {"branch": 3, "at": "q = (1/7, 0, 1/5)", "equivalent_wavevectors": 12, "frequency_cm-1": 85, "speed_km_per_s": 7.2, "lifetime_ps": 20, "percent_of_heat": 6.4}, {"branch": 2, "at": "q = (1/7, 0, 0)", "equivalent_wavevectors": 6, "frequency_cm-1": 42, "speed_km_per_s": 4.3, "lifetime_ps": 83, "percent_of_heat": 5.8}, {"branch": 1, "at": "q = (1/7, 0, 1/5)", "equivalent_wavevectors": 12, "frequency_cm-1": 47, "speed_km_per_s": 4.1, "lifetime_ps": 53, "percent_of_heat": 5.4}, {"branch": 2, "at": "q = (1/7, 0, 1/5)", "equivalent_wavevectors": 12, "frequency_cm-1": 48, "speed_km_per_s": 4.1, "lifetime_ps": 44, "percent_of_heat": 4.5}, {"branch": 3, "at": "q = (0, 0, 1/5)", "equivalent_wavevectors": 2, "frequency_cm-1": 45, "speed_km_per_s": 6.6, "lifetime_ps": 89, "percent_of_heat": 3.4}, {"branch": 2, "at": "q = (1/7, 0, 2/5)", "equivalent_wavevectors": 12, "frequency_cm-1": 68, "speed_km_per_s": 4.0, "lifetime_ps": 40, "percent_of_heat": 3.0}, {"branch": 2, "at": "q = (1/7, 1/7, 1/5)", "equivalent_wavevectors": 12, "frequency_cm-1": 78, "speed_km_per_s": 4.5, "lifetime_ps": 24, "percent_of_heat": 2.3}], "heat_capacity_weighted_anharmonic_linewidth_percent_of_frequency": 0.81, "cubic_forces_at_classical_thermal_displacements_percent_of_harmonic": 12, "four_phonon_percent_of_heat_carrying_phonons_scattering": 2, "tunnelling_percent_of_conductivity": 2}, "ground_state": {"method": "r²SCAN+U", "program": "dft", "energy_above_hull_meV_per_atom": 68, "magnetic_order": "none"}, "notes_on_the_results": {"notes": ["The conductivity would be 2% higher without four-phonon scattering, and unchanged in the relaxation-time approximation.", "Our own correction for the longest sound waves, which phono3py's mesh samples poorly, gives 16% of the conductivity.", "A separate calculation of its harmonic spectrum, by frozen waves, found no imaginary mode at its own wavevectors."]}, "run_times": {"this_property": ["Drawing of randomly displaced supercells: 2 s on 4 vCPUs (AMD EPYC).", "r²SCAN+U single point, 28 runs: from 25 s (78 atoms, 6 k-points) to 3.8 min (130 atoms, 4 k-points) on 4 vCPUs, summing to 36 min.", "r²SCAN+U single point, 13 runs: from 3 s (104 atoms, 2×2×2 k-mesh) to 4 s (130 atoms, 6 k-points) on one H100 GPU, summing to 44 s.", "r²SCAN+U single point, 17 runs: from 12 s (78 atoms, 6 k-points) to 46 s (130 atoms, 4 k-points) on 16 vCPUs, summing to 7.8 min.", "r²SCAN+U DFPT permittivity and Born charges with their ground state (26 atoms, 75 k-points, 144-point k-mesh for the field's response in a reduced basis): 73 s on one H100 GPU.", "phono3py and FourPhonon, phonon Boltzmann transport with three-phonon scattering and randomly sampled four-phonon processes, after a fit of force constants to given forces (26 atoms, 245 three-phonon q-points): 5.8 min on 16 vCPUs (AMD EPYC).", "Together these used 6.0 vCPU-hours and 2.0 min of an H100."]}}